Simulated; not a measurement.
{"property": "capture of carriers at a defect's level", "host": "4H-SiC", "formula": "SiC", "space_group": "P6_3mc", "defect": "F on a site of C", "symbol": "F_C", "level": "(+1/0)", "lies_on": "the quasi-cubic site of C", "series": ["Capture at the levels of F_C in 4H-SiC", "Capture at the (+1/0) level of F_C in 4H-SiC, alone and with a neighbouring defect", "Capture at the (+1/0) level of defects on a site of C in 4H-SiC", "Capture at the (+1/0) level of F on a group-IV site, in several hosts"], "method": "Every value is calculated by DFT, and not measured, in our plane-wave PAW DFT code. Each is under its method's name: the screened hybrid HSE06; DD-r²SCAN, which is r²SCAN with a share of 1/ε∞ = 0.151 of unscreened exact exchange; the middle-range hybrid HISS; or plain r²SCAN, whose gap is too narrow. The cell has 160 sites, on r²SCAN's lattice, with a shifted 2×2×2 k-mesh and smooth cutoffs centred on 510 eV (HSE06 and HISS) and 570 eV (DD-r²SCAN and r²SCAN). Each charge's start came from a search of many sites, shapes and spins in r²SCAN and HSE06, on an earlier build. HSE06 relaxed those starts. To find two states that a downhill path joins, one charge's structure is then given the other charge and relaxed. Each method relaxed both states at those spins, and followed each along the line through the minima, with closed shells kept unpolarised. Lower electronic states were searched for at both minima's structures, and not at the other points. The points take a looser SCF tolerance than the default, which moved a test's energy by under 0.2 meV. Where the carrier leaves its orbital on the defect, the difference of the two curves is extended as a straight line. Levels have Kumagai and Oba's correction (Phys. Rev. B 89, 195205), and count from that method's own band edges. The ions beyond the cell are added, as a second vibration that a point charge displaces, to the relaxation energies, Huang–Rhys factors, light, barriers and cross-sections. Cross-sections follow Alkauskas, Yan and Van de Walle (Phys. Rev. B 90, 075202), on each method's anharmonic curves. All take HSE06's electron–phonon coupling with the bands within 26 meV of the edge, uncorrected for the cell's charge, and a point charge's Sommerfeld factor at HSE06's harmonic mean mass. That analysis is by our own code. There is no spin–orbit coupling, dispersion term, vibrational entropy or narrowing of the gap by vibrations.", "lab_check": {"result": "This kind missed most of the marks that were set before it was compared with measurements. Only its levels passed. The figures are HSE06's, mostly for Si, Ge and GaN, and no gate oxide or silicon nitride was checked.", "levels": "Passed in HSE06 and DD-r²SCAN, and missed in the other two. 55 of 57 were found, and missed by 0.13 eV on average (10% of the gap), and by up to 0.67. DD-r²SCAN's missed by 0.13, HISS's by 0.18 and r²SCAN's by 0.28. Differences within a host missed by 0.14 eV, which is 90% of their mean size, though those over 0.2 eV had the right sign in 93% of pairs. The only three in oxides (Ga₂O₃ and ZnO) were all about 0.4 eV too shallow (34 to 71% of their depth). HSE06's gaps of GaN and AlN are 8% too narrow, and the other hybrids' 5 to 16% too wide. Oxides' gaps may be further off.", "relaxation_energies": "Missed. 20 were too large by 0.17 eV on average (53% of the measured mean), as an offset and not a factor, and the other hybrids' were larger still. In GaN about 0.07 eV of that comes from how the measured ones are defined. Changes within a host were good to 28%, and those over 0.1 eV had the right sign in 96% of pairs. Ten phonon energies were 37% too low, largely as they leave out the ions beyond the cell.", "light": "Missed. All 16 energies were too low, by 0.45 eV on average (17%; DD-r²SCAN's missed by 12% and HISS's by 11%) and by up to 1.3 in ZnO, though changes over 0.2 eV within a host all had the right sign. Ten widths in GaN were within 11% on average, but their order was unreliable.", "cross_sections": "Missed badly. 30 of 44 got a value. The 16 that release under three times their relaxation energy were off by a median factor of 10, and by up to 10⁵. The other 14 were off by a median factor of about 6,000, and by up to 10¹⁰ or more, nearly all too low, as were all 7 at attractive centres.", "barriers": "Missed. The cross-sections' own had a value for only 11, which missed by 0.02 eV on average, or as much as their size. Of the 16 classical barriers on the curves, 8 were under 0.1 eV, and the rest were 0.12 to 2.3 eV. So a high barrier or a small cross-section here doesn't show that the real capture is slow."}, "known_error": "A random sample, of 69 levels of 25 defects, was repeated in HSE06 in a cell about twice as large, at one k-point. In gaps over 2 eV the levels moved by 0.3% of the gap on average, the relaxation energies by 1.5% of their mean and the barriers by 5% of theirs. In narrower gaps those were 1.3%, 7% and 27%, the last mostly in a few cases. Cross-sections typically moved under twofold, but at worst by over 10⁵ (in Ge). By the later, fuller set of those repeats, about one in nine distances between the minima, and one in seven Huang–Rhys factors, moved by 10% or more. Searching 26 crossings in all coordinates changed their barriers by about 20% of their mean, and lowered 5 by over 0.1 eV. In a small cell, VASP's HSE06 repeated 172 sums of the two relaxation energies to 0.3% of their mean in the wider gaps, and to 0.5% in the narrower. In one more it ended in another electronic state, and was 55% higher. A barrier that rests on an extended curve is rough. Searching 61 defects again, with three times the random moves, found a lower state at 7 of their 183 stable charges (4%).", "definitions": "Q is the mass-weighted distance along the straight line from the higher charge's minimum (x = 0) to the lower's (x = 1). A charge's relaxation energy is its energy at the other's structure above its own minimum. Its phonon energy is from the cell's curvature along Q about that minimum, and its Huang–Rhys factor counts the phonons in its relaxation. A barrier on the curves is the least classical energy at which the two states meet, with the carrier at its band's edge. Tunnelling or a crossing off the line can make a real activation energy far lower, and a repulsive centre's field adds to it. Marcus's is (released − λ)²/4λ, for the mean relaxation energy λ, where the two are within twofold. A capture is inverted if it releases more than the final charge's relaxation energy. Light's energies are vertical ones, between the level and that band's edge. They're given where they lie in the gap and both charges keep the carrier on the defect, and don't show that it glows. A width is at half height, for a Gaussian. It takes one vibration along the line for all those in the cell, and so is narrower than they would give wherever soft and stiff ones both take part. A cross-section is for direct capture by many phonons alone, into one final structure, and is the coefficient over √(3kT/m), with the density-of-states mass. It leaves out capture through excited or hydrogen-like states, other vibrations, Auger capture and light, so a real one can be far larger. The carrier is taken to be in its band, though many oxides trap holes by themselves. A host's atom between the sites, with an empty site beside it, has sometimes just swung aside by about 1 Å, with its bonds whole. A small v is a vacancy.", "band_gap_eV": {"HSE06": 3.14, "DD-r²SCAN": 3.5, "HISS": 3.68, "r²SCAN": 2.61}, "level_above_valence_band_eV": {"HSE06": 2.87, "DD-r²SCAN": 2.98, "HISS": 3.26, "r²SCAN": 2.41}, "distance_between_the_minima_u½Å": {"HSE06": 1.9, "DD-r²SCAN": 2.04, "HISS": 2.04, "r²SCAN": 1.92}, "longest_move_of_an_atom_Å": {"HSE06": 0.28, "DD-r²SCAN": 0.31, "HISS": 0.31, "r²SCAN": 0.29}, "part_of_each_relaxation_energy_from_ions_beyond_the_cell_eV": 0.09, "states": [{"charge": 1, "net_spin_μB": 0, "structure_in_HSE06": "One F lies 0.87 Å from a 4-fold site of C, with 2 Si at 1.79 Å.", "relaxation_energy_eV": {"HSE06": 0.73, "DD-r²SCAN": 0.87, "HISS": 0.89, "r²SCAN": 0.76}, "phonon_energy_meV": {"HSE06": 51, "DD-r²SCAN": 53, "HISS": 55, "r²SCAN": 52}, "Huang_Rhys_factor": {"HSE06": 13.0, "DD-r²SCAN": 15.0, "HISS": 16.0, "r²SCAN": 14.0}}, {"charge": 0, "net_spin_μB": 1, "structure_in_HSE06": "One F lies 0.83 Å from a 4-fold site of C, with 1 Si at 1.64 Å.", "relaxation_is_a_rough_one_from_an_extended_curve_in": "HSE06, DD-r²SCAN, HISS and r²SCAN", "relaxation_energy_eV": {"HSE06": 0.42, "DD-r²SCAN": 0.55, "HISS": 0.56, "r²SCAN": 0.5}, "phonon_energy_meV": {"HSE06": 35, "DD-r²SCAN": 38, "HISS": 39, "r²SCAN": 36}, "Huang_Rhys_factor": {"HSE06": 10.0, "DD-r²SCAN": 13.0, "HISS": 13.0, "r²SCAN": 12.0}}], "electron_capture": {"reaction": "F_C(+1) + e⁻ → F_C(0)", "centre": "attractive", "energy_released_eV": {"HSE06": 0.27, "DD-r²SCAN": 0.52, "HISS": 0.42, "r²SCAN": 0.2}, "barrier_rests_on_an_extended_curve_in": "HSE06, DD-r²SCAN, HISS and r²SCAN", "barrier_on_the_curves_eV": {"HSE06": 0.02, "DD-r²SCAN": 0.0, "HISS": 0.02, "r²SCAN": 0.06}, "Marcus's_barrier_eV": {"HSE06": 0.04, "DD-r²SCAN": 0.01, "HISS": 0.03, "r²SCAN": 0.07}, "absorbed_light_that_frees_the_carrier_eV": {"HSE06": 1.0, "DD-r²SCAN": 1.39, "HISS": 1.31, "r²SCAN": 0.96}, "doubts_on_the_cross_section": "A value over 1.2e-13 cm² passes what s-wave scattering allows at 300 K, so it only shows that the capture is very fast.", "direct_multiphonon_cross_section_at_300_K_cm²": {"HSE06": 4.4e-13, "DD-r²SCAN": 7.8e-13, "HISS": 5.3e-13, "r²SCAN": 7.2e-14}, "its_range_among_the_hybrids_in_decades": 0.2, "in_HSE06": {"coupling_eV_per_u½Å": 0.099, "coupling_taken_at": "F_C(0)", "Sommerfeld_factor_at_300_K": 9.5, "coefficient_at_300_K_cm³_per_s": 8.7e-06, "cross_section_cm²": {"150 K": 9.5e-13, "450 K": 2.7e-13}, "its_activation_energy_near_300_K_eV": -0.03}}, "hole_capture": {"reaction": "F_C(0) + h⁺ → F_C(+1)", "centre": "neutral", "energy_released_eV": {"HSE06": 2.87, "DD-r²SCAN": 2.98, "HISS": 3.26, "r²SCAN": 2.41}, "barrier_on_the_curves_eV": {"HSE06": "over 2.5", "DD-r²SCAN": "over 2.5", "HISS": "over 2.5"}, "Marcus's_barrier_eV": {"HSE06": 2.3, "DD-r²SCAN": 1.82, "HISS": 2.21, "r²SCAN": 1.25}, "emitted_light_eV": {"HSE06": 2.14, "DD-r²SCAN": 2.12, "HISS": 2.37, "r²SCAN": 1.65}, "its_width_at_0_K_eV": {"HSE06": 0.42, "DD-r²SCAN": 0.45, "HISS": 0.46, "r²SCAN": 0.43}, "doubts_on_the_cross_section": "In HSE06 the capture releases over three times its relaxation energy, where one vibration gives far too little, and other routes usually take over. The coupling along the line is very weak, as it is where symmetry forbids it, so other vibrations, or a band just past the edge, may carry the capture.", "direct_multiphonon_cross_section_at_300_K_cm²": {"HSE06": "under 1e-24", "DD-r²SCAN": "under 1e-24", "HISS": "under 1e-24", "r²SCAN": "under 1e-24"}, "in_HSE06": {"coupling_eV_per_u½Å": 0.0018, "coupling_taken_at": "F_C(0)", "Sommerfeld_factor_at_300_K": 1.0}}, "agreement_between_methods": {"the_level_lies": {"in the gap's upper half": "HSE06, DD-r²SCAN, HISS and r²SCAN"}, "the_lower_barrier_on_the_curves_is": {"the electron's": "HSE06, DD-r²SCAN, HISS and r²SCAN"}, "the_electron's_capture_is": {"not inverted": "HSE06, DD-r²SCAN, HISS and r²SCAN"}, "the_hole's_capture_is": {"inverted": "HSE06, DD-r²SCAN, HISS and r²SCAN"}, "range_of_λ_among_the_hybrids_as_percent_of_its_mean": 23}, "atoms_in_HSE06": {"orbital_that_takes_the_carrier": "By Löwdin's projections at x = 0.5 and one k-point, which can make like atoms differ, it has 34% on Si1 (mostly p), and 13% on the half of the atoms that is furthest from the defect.", "bonds_and_near_distances_that_change_most_Å_from_+1_to_0": ["Si1–F1 1.790 → 2.257", "Si2–F1 1.790 → 1.644", "Si7–C5 1.868 → 1.895", "Si6–C4 1.864 → 1.890", "Si5–C1 1.892 → 1.868", "Si4–C2 1.891 → 1.867"], "columns": "atom | place at x = 0, in Å from the defect's middle | move to x = 1, in Å | moments at x = 0 and 1, in μB | Bader charges likewise", "nearest_atoms": ["F1 | 0.00 0.00 0.00 | 0.14 -0.08 -0.11 | 0.00 0.02 | -1.01 -0.97", "Si1 | -1.17 0.68 1.17 | -0.21 0.12 0.14 | 0.00 0.29 | 2.91 2.46", "Si2 | 0.53 -0.30 -1.69 | 0.00 0.00 -0.01 | 0.00 0.01 | 2.94 2.99", "Si3 | 2.20 0.40 1.26 | -0.04 -0.04 0.01 | 0.00 0.01 | 2.15 2.14", "C1 | -0.98 2.37 0.51 | 0.03 0.01 -0.03 | 0.00 0.04 | -2.87 -2.92", "C2 | -2.55 -0.33 0.51 | 0.01 -0.03 -0.03 | 0.00 0.04 | -2.87 -2.92", "C3 | -0.93 0.54 3.01 | -0.01 0.01 0.08 | 0.00 0.02 | -2.84 -2.87", "Si4 | -2.47 -2.10 1.16 | 0.01 0.00 -0.01 | 0.00 0.02 | 2.85 2.85", "Si5 | 0.60 3.19 1.16 | 0.00 -0.01 -0.01 | 0.00 0.02 | 2.85 2.85", "Si6 | -2.51 3.25 1.16 | 0.01 -0.04 0.00 | 0.00 0.07 | 2.86 2.83", "Si7 | -4.08 0.56 1.16 | 0.04 0.01 0.00 | 0.00 0.07 | 2.86 2.83", "C4 | -2.48 5.00 0.52 | 0.00 -0.01 0.01 | 0.00 0.02 | -2.87 -2.87", "C5 | -5.58 -0.34 0.52 | 0.01 0.00 0.00 | 0.00 0.02 | -2.87 -2.86"]}, "curves_in_HSE06": {"columns": "x | Q in u½Å | the cell's energy in eV above its own minimum, of F_C(+1) | of F_C(0). Brackets mark a point that the curve leaves out, as one charge's electrons are changing their state there or before it, and a dash one that wasn't obtained.", "points": ["-0.94 | -1.78 | 2.688 | –", "-0.77 | -1.46 | 1.474 | –", "-0.57 | -1.08 | 0.646 | –", "-0.41 | -0.79 | 0.284 | (0.593)", "0.00 | 0.00 | 0.000 | (0.288)", "0.25 | 0.47 | 0.057 | 0.191", "0.50 | 0.95 | 0.193 | 0.101", "0.75 | 1.42 | 0.387 | 0.030", "1.00 | 1.90 | 0.639 | 0.000", "1.57 | 2.97 | 1.494 | 0.219", "1.91 | 3.62 | 2.260 | 0.632", "2.29 | 4.35 | 3.398 | 1.423", "2.68 | 5.08 | 4.876 | 2.618"]}, "host_crystal": {"primitive_cell_Å": ["3.0779 0.0000 0.0000", "-1.5390 2.6655 0.0000", "0.0000 0.0000 10.0772"], "supercell_matrix": [[0, 4, 0], [2, -1, -1], [-5, -2, 0]], "nearest_image_Å": 12.3, "means_over_directions_in_r²SCAN": {"optical_permittivity": 6.64, "static_permittivity": 10.0, "mean_longitudinal_optical_phonon_meV": 121}, "masses_of_one_band_and_valley_in_HSE06": {"electron": {"density_of_states": 0.35, "harmonic_mean": 0.34}, "hole": {"density_of_states": 1.6, "harmonic_mean": 0.68}}}, "run_times": ["HSE06 relaxation and search for lower electronic states in our DFT code, 3 runs (160 atoms): 24 to 30 s each on one H100.", "HSE06 in our DFT code: both charges' relaxations, the points of both curves, and the searches for lower electronic states (160 atoms): 212 s on one H100.", "HSE06 relaxation of the perfect supercell, and band edges in the primitive cell, in our DFT code (160 atoms): 17 s on one H200.", "HSE06 electron–phonon couplings with the band edges in our DFT code (160 atoms): 152 s on one H100.", "DD-r²SCAN in our DFT code: both charges' relaxations, the points of both curves, and the searches for lower electronic states (160 atoms): 288 s on one H100.", "DD-r²SCAN relaxation of the perfect supercell, and band edges in the primitive cell, in our DFT code (160 atoms): 17 s on one H200.", "HISS in our DFT code: both charges' relaxations, the points of both curves, and the searches for lower electronic states (160 atoms): 228 s on one H100.", "HISS relaxation of the perfect supercell, and band edges in the primitive cell, in our DFT code (160 atoms): 24 s on one H200.", "r²SCAN in our DFT code: both charges' relaxations, the points of both curves, and the searches for lower electronic states (160 atoms): 1,143 s on 32 vCPUs (AMD EPYC).", "r²SCAN relaxation of the perfect supercell, and band edges in the primitive cell, in our DFT code (160 atoms): 28 s on 32 vCPUs (AMD EPYC)."]}